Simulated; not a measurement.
{"formula": "C17H14Cu2I2NP", "space_group": "P-1", "property": "electric field gradients and quadrupole couplings", "method": {"name": "r²SCAN+rVV10", "program": "dft", "known_error": "In our tests on 74 crystals, 83 quadrupole couplings of various elements lay typically 10% from the measured ones, and within 25% four times in five, though small ones can be far off."}, "notes": ["The gradients are for atoms at rest. Vzz is the tensor's principal value of largest size. A coupling is the size of eQVzz/h, for the isotope's tabulated quadrupole moment Q (Stone, IAEA, INDC(NDS)-0833, 2021). A site's number counts its element's sites in the structure's order.", "Spin–orbit coupling is left out, which can move the gradients at and beside I. In our tests it moved some heavy elements' by next to nothing, and Bi's in Bi₂Se₃ by over half.", "Our tests had no ²H, and no ¹⁴N in a molecule. Where water or a CH₃, NH₃ or NH₄ group turns, a measured coupling is an average, and can be far smaller.", "The remaining notes are on the crystal's structure and ground state.", "r²SCAN binds monovalent Cu in halides too weakly against divalent Cu and the metal, by 0.3 to 0.5 eV for each Cu atom in our tests against measurement. So it makes the real CuCl, CuBr and CuI unstable, and halides with less Cu too stable.", "r²SCAN+rVV10 puts Cu's and Ag's filled d levels too high, so such a compound's gap is typically 0.6 to 1.1 eV too narrow, and can close."], "caution": "Some of these results are doubtful; see the notes after them.", "values": {"sites": {"N": {"Vzz_1e21_V_per_m2": -6.19, "asymmetry": 0.12, "isotope": "14N", "quadrupole_coupling_size_MHz": 3.06, "highest_NQR_line_MHz": 2.39}, "H1": {"Vzz_1e21_V_per_m2": 2.75, "asymmetry": 0.07, "isotope": "2H", "quadrupole_coupling_size_MHz": 0.19, "highest_NQR_line_MHz": 0.146}, "H2": {"Vzz_1e21_V_per_m2": 2.88, "asymmetry": 0.06, "isotope": "2H", "quadrupole_coupling_size_MHz": 0.199, "highest_NQR_line_MHz": 0.152}, "H3": {"Vzz_1e21_V_per_m2": 2.84, "asymmetry": 0.04, "isotope": "2H", "quadrupole_coupling_size_MHz": 0.196, "highest_NQR_line_MHz": 0.149}, "H4": {"Vzz_1e21_V_per_m2": 2.91, "asymmetry": 0.06, "isotope": "2H", "quadrupole_coupling_size_MHz": 0.201, "highest_NQR_line_MHz": 0.154}, "H5": {"Vzz_1e21_V_per_m2": 2.8, "asymmetry": 0.05, "isotope": "2H", "quadrupole_coupling_size_MHz": 0.193, "highest_NQR_line_MHz": 0.147}, "H6": {"Vzz_1e21_V_per_m2": 2.82, "asymmetry": 0.04, "isotope": "2H", "quadrupole_coupling_size_MHz": 0.195, "highest_NQR_line_MHz": 0.148}, "H7": {"Vzz_1e21_V_per_m2": 2.85, "asymmetry": 0.07, "isotope": "2H", "quadrupole_coupling_size_MHz": 0.197, "highest_NQR_line_MHz": 0.151}, "H8": {"Vzz_1e21_V_per_m2": 2.87, "asymmetry": 0.07, "isotope": "2H", "quadrupole_coupling_size_MHz": 0.199, "highest_NQR_line_MHz": 0.152}, "H9": {"Vzz_1e21_V_per_m2": 2.88, "asymmetry": 0.06, "isotope": "2H", "quadrupole_coupling_size_MHz": 0.199, "highest_NQR_line_MHz": 0.152}, "H10": {"Vzz_1e21_V_per_m2": 2.79, "asymmetry": 0.08, "isotope": "2H", "quadrupole_coupling_size_MHz": 0.193, "highest_NQR_line_MHz": 0.149}, "H11": {"Vzz_1e21_V_per_m2": 2.88, "asymmetry": 0.06, "isotope": "2H", "quadrupole_coupling_size_MHz": 0.199, "highest_NQR_line_MHz": 0.152}, "H12": {"Vzz_1e21_V_per_m2": 2.8, "asymmetry": 0.07, "isotope": "2H", "quadrupole_coupling_size_MHz": 0.194, "highest_NQR_line_MHz": 0.149}, "H13": {"Vzz_1e21_V_per_m2": 2.88, "asymmetry": 0.07, "isotope": "2H", "quadrupole_coupling_size_MHz": 0.199, "highest_NQR_line_MHz": 0.153}, "H14": {"Vzz_1e21_V_per_m2": 2.85, "asymmetry": 0.06, "isotope": "2H", "quadrupole_coupling_size_MHz": 0.197, "highest_NQR_line_MHz": 0.151}, "Cu1": {"Vzz_1e21_V_per_m2": 8.48, "asymmetry": 0.74, "Vzz_axis": "at 89° to its shortest bond (to N)", "isotope": "63Cu", "quadrupole_coupling_size_MHz": 45.1, "highest_NQR_line_MHz": 24.5}, "Cu2": {"Vzz_1e21_V_per_m2": -3.76, "asymmetry": 0.42, "Vzz_axis": "towards a neighbouring P", "isotope": "63Cu", "quadrupole_coupling_size_MHz": 20.0, "highest_NQR_line_MHz": 10.3}, "C1": {"Vzz_1e21_V_per_m2": 3.17, "asymmetry": 0.03}, "C2": {"Vzz_1e21_V_per_m2": 3.2, "asymmetry": 0.91}, "C3": {"Vzz_1e21_V_per_m2": 2.84, "asymmetry": 0.2}, "C4": {"Vzz_1e21_V_per_m2": 4.0, "asymmetry": 0.03}, "C5": {"Vzz_1e21_V_per_m2": 3.07, "asymmetry": 0.14}, "C6": {"Vzz_1e21_V_per_m2": 3.14, "asymmetry": 0.04}, "C7": {"Vzz_1e21_V_per_m2": 3.04, "asymmetry": 0.1}, "C8": {"Vzz_1e21_V_per_m2": 2.93, "asymmetry": 0.19}, "C9": {"Vzz_1e21_V_per_m2": 2.9, "asymmetry": 0.19}, "C10": {"Vzz_1e21_V_per_m2": 3.0, "asymmetry": 0.12}, "C11": {"Vzz_1e21_V_per_m2": 2.06, "asymmetry": 0.99}, "C12": {"Vzz_1e21_V_per_m2": 2.97, "asymmetry": 0.12}, "C13": {"Vzz_1e21_V_per_m2": 2.9, "asymmetry": 0.09}, "C14": {"Vzz_1e21_V_per_m2": 2.19, "asymmetry": 0.69}, "C15": {"Vzz_1e21_V_per_m2": 2.23, "asymmetry": 0.65}, "C16": {"Vzz_1e21_V_per_m2": 2.96, "asymmetry": 0.11}, "C17": {"Vzz_1e21_V_per_m2": 3.02, "asymmetry": 0.11}, "P": {"Vzz_1e21_V_per_m2": -9.71, "asymmetry": 0.11}, "I1": {"Vzz_1e21_V_per_m2": 28.5, "asymmetry": 0.83, "isotope": "127I", "quadrupole_coupling_size_MHz": 474, "highest_NQR_line_MHz": 129}, "I2": {"Vzz_1e21_V_per_m2": 39.4, "asymmetry": 0.23, "isotope": "127I", "quadrupole_coupling_size_MHz": 655, "highest_NQR_line_MHz": 195}}}, "structure": {"cell": {"a": 8.186, "b": 8.052, "c": 13.883, "alpha": 78.38, "beta": 87.62, "gamma": 89.36}, "sites": [["N", "2i", 0.1846, 0.2663, 0.3863], ["H", "2i", 0.022, 0.7263, 0.5247], ["H", "2i", 0.0096, 0.0259, 0.0903], ["H", "2i", 0.0978, 0.4314, 0.6032], ["H", "2i", 0.1247, 0.2821, 0.9534], ["H", "2i", 0.2023, 0.2733, 0.7793], ["H", "2i", 0.0814, 0.7249, 0.2585], ["H", "2i", 0.1192, 0.2089, 0.1933], ["H", "2i", 0.1899, 0.818, 0.0271], ["H", "2i", 0.2381, 0.5049, 0.0304], ["H", "2i", 0.3843, 0.4901, 0.6823], ["H", "2i", 0.3224, 0.5747, 0.2008], ["H", "2i", 0.4133, 0.0382, 0.8152], ["H", "2i", 0.428, 0.719, 0.934], ["H", "2i", 0.4802, 0.7879, 0.0752], ["Cu", "2i", 0.2476, 0.0429, 0.4596], ["Cu", "2i", 0.4421, 0.9383, 0.5942], ["C", "2i", 0.0095, 0.509, 0.3701], ["C", "2i", 0.0512, 0.3452, 0.4144], ["C", "2i", 0.1376, 0.0148, 0.1083], ["C", "2i", 0.1082, 0.5949, 0.293], ["C", "2i", 0.206, 0.3771, 0.9108], ["C", "2i", 0.2491, 0.3722, 0.8133], ["C", "2i", 0.1995, 0.1182, 0.1672], ["C", "2i", 0.2381, 0.8974, 0.0737], ["C", "2i", 0.2695, 0.5026, 0.9539], ["C", "2i", 0.2431, 0.5119, 0.2611], ["C", "2i", 0.2783, 0.3481, 0.3093], ["C", "2i", 0.3528, 0.4939, 0.7586], ["C", "2i", 0.3762, 0.6231, 0.8998], ["C", "2i", 0.3623, 0.1015, 0.1939], ["C", "2i", 0.4183, 0.6198, 0.8018], ["C", "2i", 0.4004, 0.8801, 0.1005], ["C", "2i", 0.4615, 0.9793, 0.1616], ["P", "2i", 0.4506, 0.2227, 0.2762], ["I", "2i", 0.1409, 0.024, 0.6451], ["I", "2i", 0.3911, 0.7624, 0.4512]], "relaxed_in": "r²SCAN+rVV10", "starting_structure": "a measured one from the Crystallography Open Database"}, "ground_state": {"method": "r²SCAN+rVV10", "program": "dft", "energy_above_hull_meV_per_atom": 182, "magnetic_order": "none"}, "notes_on_the_results": {"notes": ["By Löwdin's projections, Cu1's d orbitals hold 9.81 electrons, and dxy + dx²−y² − (dxz + dyz)/2 − dz² is −0.02, with z along the axis of Vzz; Cu2's d orbitals hold 9.82 electrons, and dxy + dx²−y² − (dxz + dyz)/2 − dz² is +0.05, with z along the axis of Vzz. These counts move charge from anions to cations, so they compare only between sites with like neighbours, and to about 0.03 electron. A positive imbalance makes Vzz more positive, but uneven p orbitals, which aren't counted, often outweigh it.", "Where the asymmetry is near 1, Vzz's sign and axis say little.", "The remaining notes are on the crystal's structure and ground state.", "The crystal's relaxation moved far from the starting structure.", "Its volume ends 6% smaller than in the measured structure from which it began. The calculation leaves out thermal and zero-point expansion."]}, "run_times": {"this_property": ["r²SCAN+rVV10 single point with electric field gradients (74 atoms, 50 k-points): 57 s on 16 vCPUs (AMD EPYC).", "r²SCAN+rVV10 single point (74 atoms, 50 k-points): 94 s on 16 vCPUs (AMD EPYC).", "Together these used 40 vCPU-minutes."]}}